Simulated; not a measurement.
{"formula": "Rb2UPuSe6", "space_group": "Fm-3m", "property": "electric field gradients and quadrupole couplings", "method": {"name": "r²SCAN+rVV10", "program": "dft", "known_error": "In our tests on 74 crystals, none a known magnet or with a U, 83 quadrupole couplings lay typically 10% from the measured ones, but small ones can be far off, and in four salts with nearly degenerate d orbitals Fe's Mössbauer splittings were mostly 1.6 to 3 times too large."}, "notes": ["The gradients are for atoms at rest. Vzz is the tensor's principal value of largest size. A coupling is the size of eQVzz/h, for the isotope's tabulated quadrupole moment Q (Stone, IAEA, INDC(NDS)-0833, 2021).", "Spin–orbit coupling is left out, which can move the gradients at and beside U and Pu. In our tests it moved some heavy elements' by next to nothing, and Bi's in Bi₂Se₃ by over half.", "The gradients are those of the magnetic state, whose order, uneven filling of the orbitals or slight distortion can give a site a gradient or an asymmetry that the structure's symmetry forbids. Where it makes a site's atoms differ, the largest is given. An NQR line leaves out the hyperfine field of that order, which would split it.", "The remaining notes are on the crystal's structure and ground state.", "A partly filled 5f shell has several states in r²SCAN, and a calculation can end in one that is up to 0.1 eV per atom above the lowest, with another gap and another ranking of the magnetic orders.", "The ground state's moments on uranium and plutonium are the spins alone, without the orbital moments that spin–orbit coupling brings. The real moments on uranium and plutonium, and their order, may be quite different, or they may vanish.", "r²SCAN puts the filled 5f levels of uranium and plutonium too high and the empty ones too low, which can close a gap, and then makes its magnetic order unreliable.", "r²SCAN+rVV10 can give a metal moments that are too large, or that the real one lacks, and can choose the wrong order."], "caution": "Some of these results are doubtful; see the notes after them.", "values": {"sites": {"Rb": {"Vzz_1e21_V_per_m2": 0.19, "asymmetry": 0.0, "isotope": "87Rb", "quadrupole_coupling_size_MHz": 0.612, "highest_NQR_line_MHz": 0.306}, "U": {"Vzz_1e21_V_per_m2": null}, "Pu": {"Vzz_1e21_V_per_m2": null}, "Se": {"Vzz_1e21_V_per_m2": -2.96, "asymmetry": 0.74, "Vzz_axis": "along its bonds to Pu and U"}}}, "structure": {"cell": {"a": 10.86}, "sites": [["Rb", "8c", 0.25, 0.25, 0.25], ["U", "4a", 0, 0, 0], ["Pu", "4b", 0.5, 0.5, 0.5], ["Se", "24e", 0.245, 0, 0]], "relaxed_in": "r²SCAN+rVV10", "starting_structure": "a calculated one from the Alexandria database"}, "ground_state": {"method": "r²SCAN+rVV10", "program": "dft", "energy_above_hull_meV_per_atom": 101, "magnetic_order": "ferromagnetic"}, "notes_on_the_results": {"notes": ["In 10²¹ V/m², Vzz comes out as +4.01 (asymmetry 0.00) at U and −10.4 (asymmetry 0.00) at Pu. That isn't given as a value, since the f shell may be partly filled, and this calculation can't be relied on for which of its orbitals are filled.", "By Löwdin's projections, Se's p orbital along the axis of Vzz holds 1.43 electrons, and the two across it 1.53 each on average. These counts move charge from anions to cations, so they compare only between sites with like neighbours, and to about 0.03 electron. In our tests an imbalance of under 0.2 electron followed the gradient poorly.", "At Rb, a coarser mesh of k-points may change the gradient by up to a quarter, or by 0.04 × 10²¹ V/m² where it is small.", "The remaining notes are on the crystal's structure and ground state.", "A distortion to a lower symmetry strains the crystal by up to 0.5% and shifts atoms by up to 0.01 Å, which is averaged out in the structure that is given."]}, "run_times": {"this_property": ["r²SCAN+rVV10 single point with electric field gradients, 2 runs (10 atoms, spin-polarised): 3.0 min (700 k-points) and 3.6 min (11×11×11 k-mesh) on 16 vCPUs (Intel Xeon).", "r²SCAN+rVV10 single point (10 atoms, 7×7×7 k-mesh, spin-polarised): 2.3 min on 16 vCPUs (Intel Xeon).", "Together these used 2.4 vCPU-hours."]}}